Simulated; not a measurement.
{"property": "binding energies and charge levels of a defect pair", "host": "β-Si₃N₄", "formula": "Si3N4", "space_group": "P6_3/m", "defect": "B on a site of Si next to C on a site of N", "symbol": "B_Si–C_N", "method": "The defects' values and the gaps are calculated by DFT, and not measured. The main ones are the hybrid HSE06's, with PBE0's and r²SCAN's beside them where those were obtained. The program is the DFT code, a plane-wave PAW code, at 420 eV, with one mean-value k-point in each supercell. In every functional the cell is held at r²SCAN's lattice, and the host's sites and the distances between them are r²SCAN's. At each charge r²SCAN relaxed many starts in the small cell (sites, bonds made or broken, spins and random moves), and the best of those in the main cell. HSE06 then relaxed the best few at the charges that might be stable, with further starts where a carrier might settle on one atom. PBE0, whose gap is wider, relaxed HSE06's lowest states again. Charged cells have Kumagai and Oba's correction (Phys. Rev. B 89, 195205), by our own code, with the static permittivity. Band edges are the perfect crystal's in the same functional, a hybrid's from a coarse mesh plus r²SCAN's change to a fine one, and they aren't shifted to the measured gap. As a check of the size, r²SCAN's lowest structures were relaxed again in the large cell. There is no spin–orbit coupling, dispersion term or vibrational energy. Each run's spin is collinear and fixed. Open shells with no net spin were tried only on dangling bonds in a covalent crystal, or where some moments had turned over by themselves. Holes on separate anions were mostly tried only with parallel spins, so their net spin is undecided.", "known_error": "Against 60 measured levels of pairs, most of them in Si and none a deep one in an oxide, this method's HSE06 missed by 0.09 eV on average and by at most 0.42, so close levels or spins may be in the wrong order, and 14 of the 60 came out metastable or at or beyond a band's edge. Against 18 measured binding energies HSE06 missed by 0.21 eV on average and by at most 0.74, nearly always binding too strongly. Other functionals' values weren't checked against measurements. Levels in wide-gap oxides and nitrides are probably less sure, since they move with the share of exact exchange. The large cell moved about 95% of r²SCAN's levels and bindings by 0.09 eV or less, though it tends to move a layered host's further. Searching 61 defects again, with three times the random moves, found a lower state in HSE06 for 5 of them, by 0.2 to 0.5 eV, and at 7 of 183 stable charges.", "definitions": "The two parts are nearest neighbours of their kinds of site, and an interstitial lies beside its partner or on an atom beside it. A binding energy is the separate parts' energy less the pair's, so it's positive where they attract. At a fixed charge the parts share it in the cheapest way that their counted states allow, which may leave a hole (h⁺) or an electron (e⁻) to the crystal. At a given Fermi level each has its own stable charge, and electrons come and go at that level. A neutral defect is the lowest of its neutral state and its charged ones with their carriers given to the crystal, at the band's edge or self-trapped. Each charge has the lowest sites, shape and spin that were found for it, so a level may join states on unlike sites. Levels are thermodynamic. Stable charges, structures and unlabelled values are HSE06's. A level at or just beyond an edge is of a localised state, and may lie inside the real gap, above all where HSE06's is too narrow. Another functional's values are for the same charges, from its own valence band, and may lie outside its own gap. They're left out where no such state was obtained in it, or its lowest isn't counted. A state isn't counted if a carrier has over 30% of its weight spread on the far half of the atoms, so shallow, hydrogen-like levels are missing, and such a donor or acceptor shows as charged across the gap. Nor is one in which the host breaks down at an extreme charge, by joining its anions with more holes than the parts bring or by further atoms leaving their sites, though most that have a milder charge's shape do count, as do most pairs with v_O at +2. Such states weren't searched in full. A state's energy is its cell's less the perfect cell's, with its electrons exchanged at the valence band's top and no reservoir for its atoms. Its nearest atoms are in Å from its middle. An atom's moment is the spin in its share of the cell, which can be a neighbour's dangling bond's. A small v is a vacancy.", "notes_with_values_in_HSE06_unless_they_name_another_method": [], "band_gap_eV": {"HSE06": 5.78, "PBE0": 6.54, "r2SCAN": 4.99}, "binding_energies": {"at_fixed_charge": [{"reaction": "B_Si(0) + C_N(+1) + h⁺ → B_Si–C_N(+2)", "binding_eV": {"HSE06": 1.36}}, {"reaction": "B_Si(0) + C_N(+1) → B_Si–C_N(+1)", "binding_eV": {"HSE06": 1.21, "PBE0": 1.23, "r2SCAN": 1.14, "r2SCAN_in_the_large_cell": 1.14}}, {"reaction": "B_Si(-1) + C_N(+1) → B_Si–C_N(0)", "binding_eV": {"HSE06": 0.86, "PBE0": 0.86, "r2SCAN": 0.92, "r2SCAN_in_the_large_cell": 0.89}}, {"reaction": "B_Si(-1) + C_N(0) → B_Si–C_N(-1)", "binding_eV": {"HSE06": 0.31, "PBE0": 0.31, "r2SCAN": 0.3, "r2SCAN_in_the_large_cell": 0.28}}, {"reaction": "B_Si(-1) + C_N(-1) → B_Si–C_N(-2)", "binding_eV": {"HSE06": -0.76, "PBE0": -0.76, "r2SCAN": -0.75, "r2SCAN_in_the_large_cell": -0.75}}], "by_fermi_level_in_HSE06": [{"fermi_level": "the valence band's top", "reaction": "B_Si(0) + C_N(+1) → B_Si–C_N(+2) + e⁻", "binding_eV": {"HSE06": 1.36}}, {"fermi_level": "mid-gap", "reaction": "B_Si(-1) + C_N(-1) → B_Si–C_N(-1) + e⁻", "binding_eV": {"HSE06": -0.52}}, {"fermi_level": "the conduction band's bottom", "reaction": "B_Si(-1) + C_N(-1) → B_Si–C_N(-2)", "binding_eV": {"HSE06": -0.76}}], "between_neutral_defects_in_HSE06": {"binding_eV": {"HSE06": 1.18}, "with_their_carriers_in_the_crystal": []}, "further_apart_in_r2SCAN": {"charge": -2, "about": "Some pairings beyond nearest neighbours, on the nearest pair's kinds of site, each relaxed once at its spin, with no search. A negative energy means that it's bound more strongly.", "pairings": [{"sites_apart_Å": 3.11, "energy_above_the_nearest_pair_eV": {"r2SCAN": -0.07}}, {"sites_apart_Å": 3.3, "energy_above_the_nearest_pair_eV": {"r2SCAN": -0.14}}, {"sites_apart_Å": 3.38, "energy_above_the_nearest_pair_eV": {"r2SCAN": -0.18}}, {"sites_apart_Å": 3.58, "energy_above_the_nearest_pair_eV": {"r2SCAN": -0.24}}]}}, "stable_charges_in_HSE06": [2, 1, 0, -1, -2], "charge_transition_levels": [{"transition": "(+2/+1)", "above_valence_band_eV": {"HSE06": 0.14, "PBE0": 0.52, "r2SCAN": -0.55, "r2SCAN_in_the_large_cell": -0.54}, "below_conduction_band_in_HSE06_eV": 5.63}, {"transition": "(+1/0)", "above_valence_band_eV": {"HSE06": 1.16, "PBE0": 1.55, "r2SCAN": 0.56, "r2SCAN_in_the_large_cell": 0.58}, "below_conduction_band_in_HSE06_eV": 4.62}, {"transition": "(0/-1)", "above_valence_band_eV": {"HSE06": 1.68, "PBE0": 2.05, "r2SCAN": 0.92, "r2SCAN_in_the_large_cell": 0.92}, "below_conduction_band_in_HSE06_eV": 4.09}, {"transition": "(-1/-2)", "above_valence_band_eV": {"HSE06": 3.12, "PBE0": 3.51, "r2SCAN": 2.56, "r2SCAN_in_the_large_cell": 2.55}, "below_conduction_band_in_HSE06_eV": 2.65}], "parts_alone": {"B_Si": {"stable_charges_in_HSE06": [0, -1], "charge_transition_levels": [{"transition": "(0/-1)", "above_valence_band_eV": {"HSE06": 0.81, "PBE0": 1.18, "r2SCAN": 0.34, "r2SCAN_in_the_large_cell": 0.33}, "below_conduction_band_in_HSE06_eV": 4.97}]}, "C_N": {"stable_charges_in_HSE06": [1, 0, -1], "charge_transition_levels": [{"transition": "(+1/0)", "above_valence_band_eV": {"HSE06": 1.13, "PBE0": 1.5, "r2SCAN": 0.3, "r2SCAN_in_the_large_cell": 0.31}, "below_conduction_band_in_HSE06_eV": 4.65}, {"transition": "(0/-1)", "above_valence_band_eV": {"HSE06": 2.06, "PBE0": 2.44, "r2SCAN": 1.51, "r2SCAN_in_the_large_cell": 1.52}, "below_conduction_band_in_HSE06_eV": 3.72}]}}, "states": [{"method": "HSE06", "charge": 4, "stable_for_fermi_levels_eV": null, "net_spin_μB": 0, "structure": "One B lies 0.58 Å from a 4-fold site of Si, with 3 N at 1.42 to 1.55 Å. One C lies between the sites, with 2 N at 1.30 to 1.46 Å and 1 Si at 2.10 Å. A 3-fold site of N is empty, 2.26 Å from the B and 1.30 Å from the C. Those two atoms are 2.39 Å apart. Of the host's other atoms, these have drawn together: Si–N from 3.11 to 1.92 Å and Si–Si from 3.00 to 2.51 Å. Of the host's other atoms, these have drawn apart: N–Si from 1.73 to 3.40 Å.", "energy_eV": {"HSE06": 618.329}, "of_which_Kumagai_Oba_correction_eV": 3.042}, {"method": "HSE06", "charge": 3, "stable_for_fermi_levels_eV": null, "net_spin_μB": 1, "structure": "One B lies 0.56 Å from a 4-fold site of Si, with 3 N at 1.43 to 1.51 Å. One C lies between the sites, with 2 N at 1.39 to 1.53 Å and 1 Si at 2.10 Å. A 3-fold site of N is empty, 2.24 Å from the B and 1.05 Å from the C. Those two atoms are 2.39 Å apart. Of the host's other atoms, these have drawn together: Si–N from 3.11 to 1.92 Å and Si–Si from 3.00 to 2.51 Å. Of the host's other atoms, these have drawn apart: N–Si from 1.73 to 3.49 Å. Its largest moments, in μB, are 0.31 on N and 0.30 on C.", "energy_eV": {"HSE06": 618.049}, "of_which_Kumagai_Oba_correction_eV": 1.652}, {"method": "HSE06", "charge": 2, "stable_for_fermi_levels_eV": [0.0, 0.14], "net_spin_μB": 0, "structure": "One B lies 0.73 Å from a 4-fold site of Si, with 3 N at 1.46 to 1.52 Å. One C lies 0.93 Å from a 3-fold site of N, with 1 N at 1.33 Å and 2 Si at 1.91 to 1.93 Å. Those two atoms are 2.99 Å apart. Of the host's other atoms, these have drawn apart: Si–N from 1.73 to 2.83 Å.", "energy_eV": {"HSE06": 617.472}, "of_which_Kumagai_Oba_correction_eV": 0.705, "nearest_atoms": ["B 1.28 0.63 -0.44", "C -1.28 -0.63 0.44", "N -1.26 -0.60 1.76", "N 0.58 1.91 -0.41", "N 1.60 -0.05 -1.71", "N 1.70 0.01 0.88", "Si -2.43 0.70 -0.33", "Si -1.14 -2.39 -0.33", "Si 1.25 0.54 2.41"], "next_state_found": {"method": "HSE06", "higher_by_eV": {"HSE06": 0.33}, "net_spin_μB": 0, "structure": "One B lies 0.55 Å from a 4-fold site of Si, with 3 N at 1.44 to 1.48 Å. One C lies 0.93 Å from a 3-fold site of N, with 2 N at 1.52 to 1.59 Å and 2 Si at 1.96 to 2.05 Å. Those two atoms are 2.38 Å apart. Of the host's other atoms, these have drawn together: Si–N from 3.11 to 1.94 Å. Of the host's other atoms, these have drawn apart: N–Si from 1.73 to 3.38 Å."}}, {"method": "HSE06", "charge": 1, "stable_for_fermi_levels_eV": [0.14, 1.16], "net_spin_μB": 1, "structure": "One B lies 0.66 Å from a 4-fold site of Si, with 3 N at 1.47 to 1.50 Å. One C lies 0.82 Å from a 3-fold site of N, with 1 N at 1.54 Å and 2 Si at 1.88 Å. Those two atoms are 2.72 Å apart. Its largest moments, in μB, are 0.73 on C.", "energy_eV": {"HSE06": 617.614}, "of_which_Kumagai_Oba_correction_eV": 0.151, "nearest_atoms": ["B 1.17 0.56 -0.41", "C -1.17 -0.56 0.41", "N 0.53 1.88 -0.39", "N 1.52 -0.09 -1.70", "N 1.56 -0.07 0.90", "N -1.02 -0.49 1.94", "Si -2.45 0.63 -0.30", "Si -1.17 -2.31 -0.29"]}, {"method": "HSE06", "charge": 0, "stable_for_fermi_levels_eV": [1.16, 1.68], "net_spin_μB": 0, "structure": "One B lies on a 4-fold site of Si, with 3 N at 1.57 to 1.63 Å and 1 C at 1.76 Å. One C lies 0.57 Å from a 3-fold site of N, with 1 N at 1.74 Å, 1 B at 1.76 Å and 2 Si at 1.90 Å. Those two atoms are 1.76 Å apart.", "energy_eV": {"HSE06": 618.773}, "of_which_Kumagai_Oba_correction_eV": 0, "nearest_atoms": ["B 0.78 0.35 -0.23", "C -0.78 -0.35 0.23", "N 1.63 -0.05 1.03", "N 0.55 1.94 -0.32", "N 1.45 -0.14 -1.62", "N -0.87 -0.38 1.97", "Si -2.28 0.68 -0.28", "Si -1.06 -2.16 -0.28"], "next_state_found": {"method": "HSE06", "higher_by_eV": {"HSE06": 0.16}, "net_spin_μB": 0, "structure": "One C lies on a 3-fold site of N, with 1 B at 1.69 Å and 2 Si at 1.90 Å. One B lies on a 4-fold site of Si, with 3 N at 1.59 Å and 1 C at 1.69 Å. Those two atoms are 1.69 Å apart."}}, {"method": "HSE06", "charge": -1, "stable_for_fermi_levels_eV": [1.68, 3.12], "net_spin_μB": 1, "structure": "One C lies on a 3-fold site of N, with 1 B at 1.64 Å and 2 Si at 1.82 Å. One B lies on a 4-fold site of Si, with 3 N at 1.62 Å and 1 C at 1.64 Å. Those two atoms are 1.64 Å apart. Its largest moments, in μB, are 0.73 on C.", "energy_eV": {"HSE06": 620.455}, "of_which_Kumagai_Oba_correction_eV": 0.269, "nearest_atoms": ["C -0.75 -0.34 0.00", "B 0.75 0.34 0.00", "N 1.52 -0.11 -1.35", "N 1.52 -0.11 1.35", "N 0.57 1.95 0.00", "Si -2.26 0.67 0.00", "Si -1.06 -2.13 0.00"], "next_state_found": {"method": "HSE06", "higher_by_eV": {"HSE06": 0.03}, "net_spin_μB": 1, "structure": "One B lies on a 4-fold site of Si, with 3 N at 1.61 to 1.62 Å and 1 C at 1.64 Å. One C lies on a 3-fold site of N, with 1 B at 1.64 Å and 2 Si at 1.82 Å. Those two atoms are 1.64 Å apart. Its largest moments, in μB, are 0.76 on C."}}, {"method": "HSE06", "charge": -2, "stable_for_fermi_levels_eV": [3.12, 5.78], "net_spin_μB": 0, "structure": "One C lies on a 3-fold site of N, with 1 B at 1.59 Å and 2 Si at 1.75 Å. One B lies on a 4-fold site of Si, with 1 C at 1.59 Å and 3 N at 1.61 to 1.66 Å. Those two atoms are 1.59 Å apart.", "energy_eV": {"HSE06": 623.58}, "of_which_Kumagai_Oba_correction_eV": 0.966, "nearest_atoms": ["C -0.63 -0.49 0.00", "B 0.63 0.49 0.00", "N 1.94 -0.43 0.00", "N 0.64 1.42 1.37", "N 0.64 1.42 -1.37", "Si -1.54 -0.98 -1.41", "Si -1.54 -0.98 1.41"], "next_state_found": {"method": "HSE06", "higher_by_eV": {"HSE06": 0.06}, "net_spin_μB": 0, "structure": "One B lies on a 4-fold site of Si, with 1 C at 1.60 Å and 3 N at 1.63 to 1.65 Å. One C lies on a 3-fold site of N, with 1 B at 1.60 Å and 2 Si at 1.74 to 1.75 Å. Those two atoms are 1.60 Å apart."}}, {"method": "HSE06", "charge": -3, "stable_for_fermi_levels_eV": null, "net_spin_μB": 1, "structure": "One C lies on a 3-fold site of N, with 1 B at 1.68 Å and 3 Si at 1.81 to 1.96 Å. One B lies on a 4-fold site of Si, with 3 N at 1.59 to 1.64 Å and 1 C at 1.68 Å. Those two atoms are 1.68 Å apart. Of the host's other atoms, these have drawn together: Si–Si from 3.00 to 2.51 Å. Of the host's other atoms, these have drawn apart: Si–N from 1.73 to 2.78 Å. Its largest moments, in μB, are 0.20 on Si.", "energy_eV": {"HSE06": 630.202}, "of_which_Kumagai_Oba_correction_eV": 1.982}, {"method": "HSE06", "charge": -4, "stable_for_fermi_levels_eV": null, "net_spin_μB": 0, "structure": "One Si lies between the sites, with 3 N at 1.75 to 1.84 Å, 1 C at 1.98 Å and 2 Si at 2.36 to 2.39 Å. One C lies on a 3-fold site of N, with 1 B at 1.67 Å and 3 Si at 1.79 to 1.98 Å. One B lies on a 4-fold site of Si, with 3 N at 1.58 to 1.66 Å and 1 C at 1.67 Å. A 4-fold site of Si is empty, 1.05 Å from the Si, 2.97 Å from the C and 3.91 Å from the B. Of the host's other atoms, these have drawn together: Si–Si from 2.91 to 2.42 Å.", "energy_eV": {"HSE06": 636.115}, "of_which_Kumagai_Oba_correction_eV": 3.474}], "search": {"charges_tried": [-4, -3, -2, -1, 0, 1, 2, 3, 4], "r2SCAN_relaxations_in_the_small_cell": 537, "r2SCAN_relaxations_in_the_main_cell": 64, "HSE06_relaxations": 25}, "host_crystal": {"lattice": "relaxed in r²SCAN", "primitive_cell_Å": ["0.0000 0.0000 -2.9056", "3.8027 -6.5865 0.0000", "-7.6055 0.0000 0.0000"], "atoms_Å": ["Si -4.0126 -3.9121 -2.1792", "Si 0.2099 -2.6744 -0.7264", "Si 1.3817 -5.4311 -0.7264", "Si -5.1844 -1.1554 -2.1792", "Si -2.2112 -1.5190 -2.1792", "Si -1.5916 -5.0676 -0.7264", "N -3.8027 -2.1955 -2.1792", "N 0.0000 -4.3910 -0.7264", "N -2.4278 -4.6168 -2.1792", "N -1.3750 -1.9697 -0.7264", "N -4.8211 -4.4109 -0.7264", "N 1.0184 -2.1756 -2.1792", "N 1.4094 -6.3806 -2.1792", "N -5.2121 -0.2059 -0.7264"], "static_permittivity_in_r2SCAN_xx_yy_zz": [7.7, 7.7, 7.7], "supercells": {"small": {"atoms": 84, "nearest_image_Å": 9.6}, "main": {"atoms": 168, "nearest_image_Å": 13.2, "matrix": [[0, 2, 1], [0, 1, -1], [-4, -1, 0]], "k_point": [0.105, -0.188, -0.292]}, "large": {"atoms": 336, "nearest_image_Å": 16.3}}}, "run_times": ["search of many r²SCAN relaxations, four at a time, in the small cell, 13 runs (84 atoms): 506 to 1,297 s each on 16 vCPUs (AMD EPYC, Intel Xeon).", "r²SCAN relaxation, in the main cell, 69 runs: 33 to 250 s each on 8 vCPUs (AMD EPYC, Intel Xeon).", "HSE06 band edges, in the primitive cell (14 atoms): 13 s on 32 vCPUs (AMD EPYC).", "r²SCAN band edges, in the primitive cell, 2 runs (14 atoms): 4 to 16 s each on 32 vCPUs (AMD EPYC).", "HSE06 relaxation, in the main cell, 26 runs: 5 to 18 s each on one H100.", "r²SCAN relaxation, in the large cell: 35 s on 32 vCPUs (AMD EPYC).", "r²SCAN relaxation, in the large cell, 5 runs: 5 to 7 s each on one H100.", "PBE0 relaxation, in the main cell, 6 runs: 5 to 7 s each on one H100.", "PBE0 band edges, in the primitive cell (14 atoms): 11 s on 32 vCPUs (AMD EPYC)."]}